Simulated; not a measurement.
{"formula": "Li2B12H12", "space_group": "P2_1/c", "property": "Bader charges", "method": {"name": "r²SCAN, with Bader's analysis of the density", "program": "our DFT code", "known_error": "In our tests on over 100 crystals, our DFT code's and VASP's mean charges of an element differed by 0.01 e in the median, and by about 0.3 e at most, in perchlorates, where our DFT code's match a calculation with all the electrons."}, "notes": ["Sites are numbered by element in the order of the structure's list, and are given only where an element's atoms differ by 0.05 e or more.", "A Bader charge is not an oxidation state: in a salt it's usually smaller, and in an alloy it also counts how the atoms share the space.", "Our own script averages the atoms' charges, and gives any maximum of the density on a bond between two like atoms of a non-metal or metalloid to those atoms.", "The remaining notes are on the crystal's structure and ground state.", "The gap in r²SCAN is typically 20 to 30% too narrow, by our tests."], "caution": "The crystal's structure or ground state is in some doubt; see the notes after the results.", "structure": {"cell": {"a": 6.724, "b": 9.36, "c": 9.802, "beta": 131.44}, "sites": [["Li", "4e", 0.1258, 0.1722, 0.2195], ["B", "4e", 0.2581, 0.5962, 0.316], ["B", "4e", 0.1857, 0.0433, 0.9003], ["B", "4e", 0.3188, 0.0836, 0.7973], ["B", "4e", 0.3381, 0.6162, 0.5276], ["B", "4e", 0.5526, 0.5514, 0.3603], ["B", "4e", 0.4371, 0.1752, -0.0023], ["H", "4e", 0.0839, 0.6637, 0.1855], ["H", "4e", -0.0392, 0.0712, 0.8266], ["H", "4e", 0.1891, 0.1409, 0.6517], ["H", "4e", 0.2223, 0.6995, 0.546], ["H", "4e", 0.5785, 0.5855, 0.2552], ["H", "4e", 0.3971, 0.1999, 0.4981]], "relaxed_in": "r²SCAN", "starting_structure": "a calculated one from the Materials Project"}, "values": {"mean_charges_e": {"Li": 0.91, "B": 0.5, "H": -0.65}, "charges_of_unlike_sites_e": {"B1": 0.5, "B2": 0.49, "B3": 0.49, "B4": 0.47, "B5": 0.55, "B6": 0.49}, "mean_basin_volumes_Å3": {"Li": 3.8, "B": 6.7, "H": 11.2}}, "ground_state": {"method": "r²SCAN", "program": "our DFT code", "energy_above_hull_meV_per_atom": 0, "magnetic_order": "none"}, "notes_on_the_results": {"notes": ["The basins leave out 4% of the cell, where the density is under 0.001 electrons per bohr³.", "The remaining notes are on the crystal's structure and ground state.", "The crystal's relaxation moved far from the starting structure."]}, "run_times": {"this_property": ["Our DFT code, r²SCAN single point with Bader charges (52 atoms, 90 k-points): 18 s on 16 vCPUs (AMD EPYC)."]}}